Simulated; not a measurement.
{"formula": "BaSr5S6", "space_group": "C2/m", "property": "quasiparticle band gap", "method": {"name": "G₀W₀ from r²SCAN, without phonons or spin–orbit coupling, but for the values that name the coupling", "program": "dft", "known_error": "In our tests on 44 semiconductors without heavy atoms, none an oxide, G₀W₀ from r²SCAN missed the measured band gap by 0.15 eV on average, and was more often too wide."}, "notes": ["For the gap with spin–orbit coupling, each band edge is moved as the coupling moves it in r²SCAN.", "Excitons absorb light below this gap: by some tens of meV in a covalent semiconductor, by up to several tenths of an eV in an oxide, and by 1 to 4 eV where molecular ions or separate groups, such as NO₂⁻ or VO₄³⁻, hold them.", "The DFT code gives the quasiparticle levels, and our own scripts extrapolate them in plane waves and k-points and interpolate them onto a denser mesh of k-points.", "Coordinates of k are in the reciprocal axes of the conventional cell."], "structure": {"cell": {"a": 7.451, "b": 12.905, "c": 7.448, "beta": 109.5}, "sites": [["Ba", "2a", 0, 0, 0], ["Sr", "2d", 0, 0.5, 0.5], ["Sr", "4g", 0, 0.3331, 0], ["Sr", "4h", 0, 0.1661, 0.5], ["S", "4i", 0.2568, 0, 0.7447], ["S", "8j", 0.2441, 0.329, 0.7456]], "relaxed_in": "r²SCAN+rVV10", "starting_structure": "a calculated one from the Alexandria database"}, "values": {"band_gap_eV": 4.26, "gap_type": "indirect", "valence_top_at": "Γ", "conduction_bottom_at": "zone-boundary point k = (0.5, 0.5, −0.5)", "least_direct_gap_eV": 4.64, "least_direct_gap_at": "zone-boundary point k = (0.5, 0.5, −0.5)", "numerical_error_eV": 0.06, "quasiparticle_weight_at_valence_top": 0.78, "quasiparticle_weight_at_conduction_bottom": 0.83, "gap_between_the_same_states_in_r²SCAN_eV": 2.81, "gap_between_the_same_states_with_bare_exchange_eV": 9.5, "band_gap_with_spin_orbit_eV": 4.22, "least_direct_gap_with_spin_orbit_eV": 4.6}, "ground_state": {"method": "r²SCAN+rVV10", "program": "dft", "energy_above_hull_meV_per_atom": 11, "band_gap_eV": 2.76, "magnetic_order": "none"}, "notes_on_the_results": {"notes": ["G₀W₀ starts from r²SCAN without rVV10, whose gap on this structure is 2.81 eV.", "In r²SCAN+rVV10 the conduction-band bottom is at the zone-boundary point k = (0, 1, 0), where G₀W₀'s band is too near its own bottom to tell which is lower.", "On 24 k-points, with the screening and the empty bands cut off at 100 eV, G₀W₀'s gap is an unconverged 3.98 eV. Extrapolating the mesh, from 8 and 24 points, changes that by +0.01 eV. Extrapolating the basis, by runs with harder PAW files and cutoffs of up to 260 eV on a coarser mesh, and by a remainder that is fitted to higher cutoffs in small cells, changes it by +0.27 eV. The numerical error is about ±0.06 eV, mostly from the basis."]}, "run_times": {"this_property": ["G₀W₀@r²SCAN quasiparticle energies with their ground state, 3 runs (12 atoms): from 26 s (4 k-points, 815 bands, 100 eV screening cutoff) to 59 s (2×2×2 k-mesh, 815 bands, 100 eV screening cutoff) on 4 vCPUs (Intel Xeon), summing to 2.1 min.", "G₀W₀@r²SCAN quasiparticle energies with their ground state, 2 runs (12 atoms): 32 s (4 k-points, 1,673 bands, 165 eV screening cutoff) and 42 s (24 k-points, 815 bands, 100 eV screening cutoff) on 16 vCPUs (Intel Xeon).", "G₀W₀@r²SCAN quasiparticle energies with their ground state (12 atoms, 4 k-points, 3,262 bands, 260 eV screening cutoff): 83 s on 60 vCPUs (Intel Xeon).", "r²SCAN+rVV10 single point with band energies (12 atoms, 3×3×3 k-mesh, bands at 6 k-points): 11 s on 4 vCPUs (Intel Xeon).", "r²SCAN single point, 2 runs (12 atoms): 10 s (3×3×3 k-mesh) and 22 s (5×5×5 k-mesh) on 4 vCPUs (AMD EPYC).", "r²SCAN single point with band energies (12 atoms, 3×3×3 k-mesh, bands at 77 k-points): 11 s on 16 vCPUs (AMD EPYC).", "r²SCAN single point with band energies (12 atoms, 3×3×3 k-mesh, bands at 18 k-points): 19 s on 4 vCPUs (AMD EPYC).", "r²SCAN+SOC single point with band energies (12 atoms, 3×3×3 k-mesh, with a search for the band edges over many further k-points): 11 s on 16 vCPUs (AMD EPYC).", "Together these used 2.0 vCPU-hours."]}}